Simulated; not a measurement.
{"material": "amorphous SiO₂/largely crystalline HfO₂ with an oxide layer of 75% Lu and 25% Pm", "family": "dipole layers between amorphous silica and largely crystalline hafnia", "design": {"dopant": "Pm", "codopant": "Lu", "share": 75}, "added_cations_1e14_per_cm2": {"Lu": 5.44, "Pm": 1.81}, "method": "Learned potentials made this structure. NEP89 quenched the two films, and PET-MAD relaxed them, and then, with every mass set to 25 u, melted the middle of the stack at 5000 K, held it at 3200 K for 4.5 ps, cooled it to 1400 K in 9 ps and then to 100 K, and relaxed it. r²SCAN in our DFT code at 500 eV (PAW, Γ point, dipole correction) then relaxed it for up to 12 steps, towards 0.12 eV/Å. Atoms tagged 0 stayed where the potentials put them, and those tagged 2 moved as one body. The undoped stacks' and crystalline oxides' values were calculated beforehand in our DFT code, with the same PAW files. A threshold shift is the vacuum step of a blank, which is the same stack with a layer of HfO₂, less this stack's. The learned potential is poor for open 4f shells, so it melted La in place of Pm, and only the DFT relaxation tells the two apart. There Pm is trivalent, with its 4f electrons held in the core, so their levels are left out of the gap.", "check_against_measurements": "This method missed its check: for six elements, differences between mean shifts were 0.32 V off, where 0.25 was allowed and predicting no change gives 0.44. That supports a large change's direction, and not its size. The other quantities are unchecked. No measured shift was compared for Lu. No measured shift was compared for Pm.", "limits": "There is no silicon channel, gate metal or fixed charge, and the layer was put at the interface by hand. The potentials have no explicit long-range electrostatics. PET-MAD's energies favour large dipoles more than r²SCAN's do, so it probably exaggerates differences between layers. The slab's free faces can set its gap. The melt's height is fixed by an assumed volume for each oxide, which the added thickness mostly repeats.", "note": "This is one small glass. Its step scatters from glass to glass by 0.6 to 1.2 V, depending on the layer, so only the mean of many is a prediction. A state's shares are as our DFT code divides it among the atoms, and another division would give other shares.", "caution": "Some of these results are doubtful; see the notes after them.", "zero_of_the_shifts": "The blank only adds HfO₂ to HfO₂, which should shift nothing, yet its vacuum step lies 0.26 ± 0.05 V from that of the stack with no layer, for an unknown cause. So the zero of these shifts is unsure by about that much, and those from the blank were mostly more negative than the measured ones.", "threshold_shift_of_all_cells_V": {"mean": -0.288, "standard_error": 0.068, "cells": 128, "mean_from_the_stack_with_no_layer": -0.024}, "r2SCAN": {"vacuum_step_hafnia_less_silica_eV": -0.909, "slab_gap_eV": 4.319, "highest_filled_state_shares": {"O": 0.91, "Si": 0.0, "Hf": 0.03, "Pm": 0.0, "Lu": 0.06}, "lowest_empty_state_shares": {"O": 0.39, "Si": 0.0, "Hf": 0.61, "Pm": 0.0, "Lu": 0.0}, "threshold_shift_V": -1.09, "largest_force_left_eV_per_angstrom": 0.096, "dopants": {"Lu": {"effective_coordination_number": 5.58, "oxygen_bond_angstrom": 2.214, "share_of_its_oxygens_on_Si": 0.38, "share_of_its_oxygens_on_Hf": 0.59}, "Pm": {"effective_coordination_number": 4.58, "oxygen_bond_angstrom": 2.314, "share_of_its_oxygens_on_Si": 0.5, "share_of_its_oxygens_on_Hf": 0.3}}, "Si_O_Si_bridges": 43, "oxygens_on_one_Si": 10, "O_O_bonds": 0}, "HSE06_on_that_structure": {"vacuum_step_hafnia_less_silica_eV": -1.001, "slab_gap_eV": 5.388}, "structure_from_the_learned_potentials": {"cell_angstrom": [10.5, 10.5, 29.0], "elements": "O O O O Si O O Si O O O Si O O Si O O Si O O O O O O O O O O Si O Si O Si O O Si O Si O O O O Si O Si O O Si O O Si Si Si O O Si O O O O O Si Si O Si Si O Si Si Si O O O O O O O O O O O Hf Hf O Hf Hf O O O O O O O O O O O O O Hf O Hf O Hf O O O Hf O O O O Hf O O O O O Hf O Hf O Hf Hf Hf Hf Hf Hf Hf Hf O O O Hf Hf O O Hf O O O Hf O Hf O O O Pm Lu Pm O O O Lu Lu O O O O O Lu Lu Lu O", "tags": "10111101010011110011001101001001100010001001010101010111000000010100100111211111222121211122212122222212121112221111221211211111212212222222111211111111111111111111", "positions_angstrom": [[0.983, 1.966, 9.742], [8.316, 8.392, 5.364], [2.196, 3.696, 13.915], [10.08, 3.069, 13.797], [10.452, 2.794, 10.669], [0.62, 5.59, 13.577], [6.318, 6.711, 5.185], [0.778, 4.009, 13.229], [1.421, 1.264, 5.439], [5.487, 0.012, 12.184], [6.534, 1.057, 5.864], [5.37, 5.598, 5.877], [4.157, 1.177, 10.105], [4.608, 5.238, 9.514], [5.558, 10.098, 13.752], [6.748, 9.114, 14.195], [9.181, 1.003, 5.505], [1.27, 0.757, 8.736], [9.613, 1.788, 11.594], [5.029, 2.581, 12.116], [0.269, 9.429, 5.64], [5.67, 9.144, 5.672], [6.041, 4.857, 11.893], [2.978, 7.205, 9.16], [2.613, 5.385, 7.48], [6.665, 6.754, 10.335], [7.86, 4.992, 8.041], [8.038, 2.604, 7.222], [5.398, 5.87, 10.809], [3.978, 0.631, 5.64], [2.709, 4.539, 6.096], [9.237, 6.234, 9.956], [3.328, 7.893, 10.621], [3.137, 3.019, 6.393], [5.168, 0.045, 7.937], [8.206, 8.943, 8.264], [2.091, 10.059, 9.497], [0.126, 0.5, 6.023], [1.202, 4.577, 5.504], [2.591, 0.856, 7.809], [7.595, 2.881, 12.919], [9.595, 8.329, 7.686], [6.825, 8.054, 5.946], [4.299, 6.876, 11.476], [2.78, 1.459, 6.308], [0.789, 3.84, 11.591], [8.992, 4.563, 5.702], [8.138, 7.31, 10.624], [10.44, 6.802, 5.711], [2.061, 8.142, 11.62], [10.389, 5.257, 6.184], [4.422, 1.156, 11.695], [3.793, 6.082, 8.321], [3.115, 1.041, 12.662], [9.423, 3.613, 9.739], [8.994, 2.029, 13.108], [3.939, 5.173, 5.208], [8.042, 10.459, 7.699], [7.034, 8.044, 7.575], [0.086, 0.824, 7.635], [4.993, 6.322, 7.278], [9.786, 8.22, 6.07], [7.77, 4.099, 6.692], [8.234, 8.756, 9.847], [9.235, 4.966, 8.911], [3.86, 10.393, 9.143], [6.305, 4.276, 6.033], [5.329, 0.082, 6.314], [6.12, 3.54, 12.841], [7.97, 1.132, 6.587], [10.423, 5.112, 7.819], [4.284, 9.118, 10.08], [4.553, 5.254, 18.226], [9.914, 3.546, 20.113], [5.774, 7.04, 23.76], [9.86, 7.064, 20.112], [4.508, 3.466, 20.123], [7.083, 3.586, 19.825], [5.043, 0.037, 20.08], [2.44, 1.513, 18.421], [8.537, 1.788, 21.998], [1.817, 8.785, 23.387], [4.403, 0.036, 22.288], [3.555, 3.722, 16.228], [9.651, 3.538, 22.287], [5.999, 5.31, 19.664], [5.815, 5.283, 21.805], [5.466, 3.783, 14.293], [2.087, 5.493, 17.742], [7.158, 6.933, 19.859], [8.216, 7.034, 23.813], [2.964, 0.036, 23.811], [3.288, 5.286, 21.999], [1.869, 6.928, 19.848], [0.524, 7.038, 23.759], [2.604, 0.672, 15.591], [5.774, 3.536, 23.762], [0.566, 8.784, 21.802], [2.965, 3.536, 23.815], [1.816, 5.286, 23.387], [8.216, 0.035, 23.811], [7.069, 8.785, 23.388], [5.115, 10.309, 16.984], [1.817, 1.784, 23.387], [4.771, 6.272, 15.506], [0.565, 5.286, 21.801], [10.253, 0.044, 20.048], [0.715, 8.633, 19.708], [4.566, 7.037, 20.211], [3.288, 1.787, 21.998], [8.539, 8.785, 21.998], [8.536, 5.287, 21.997], [8.43, 7.098, 18.204], [5.196, 7.953, 18.035], [2.491, 9.187, 18.93], [10.11, 8.732, 17.996], [8.215, 3.537, 23.814], [5.815, 1.778, 21.805], [3.33, 7.121, 18.421], [0.564, 1.777, 21.803], [3.349, 3.523, 18.27], [7.398, 1.283, 18.542], [7.067, 1.784, 23.389], [5.948, 8.676, 19.714], [3.177, 10.289, 17.298], [0.615, 5.344, 19.539], [0.756, 1.967, 19.632], [6.563, 1.254, 16.519], [4.402, 3.537, 22.291], [5.853, 1.923, 19.693], [2.965, 7.035, 23.812], [5.816, 8.784, 21.804], [9.739, 5.439, 18.071], [9.653, 0.037, 22.286], [7.068, 5.286, 23.389], [3.288, 8.786, 21.998], [0.524, 3.538, 23.757], [4.403, 7.038, 22.288], [5.775, 0.037, 23.76], [0.524, 0.036, 23.759], [10.024, 1.824, 18.082], [9.008, 10.497, 18.222], [7.152, 5.38, 17.87], [9.653, 7.036, 22.286], [1.853, 3.697, 19.638], [8.669, 7.53, 12.107], [7.802, 7.743, 16.396], [2.108, 9.749, 13.779], [5.736, 4.562, 16.333], [2.576, 5.727, 15.398], [7.722, 9.147, 18.962], [2.993, 8.232, 16.614], [7.372, 3.056, 16.387], [8.74, 9.205, 14.768], [5.559, 8.171, 15.934], [0.177, 8.498, 13.994], [8.93, 0.625, 13.832], [5.618, 1.005, 14.641], [5.122, 2.399, 17.809], [4.292, 9.189, 14.227], [8.514, 3.571, 18.221], [0.214, 7.222, 12.369], [3.694, 2.34, 14.509], [8.205, 0.067, 16.382]]}, "structure_after_r2SCAN": {"cell_angstrom": [10.5, 10.5, 29.0], "elements": "O O O O Si O O Si O O O Si O O Si O O Si O O O O O O O O O O Si O Si O Si O O Si O Si O O O O Si O Si O O Si O O Si Si Si O O Si O O O O O Si Si O Si Si O Si Si Si O O O O O O O O O O O Hf Hf O Hf Hf O O O O O O O O O O O O O Hf O Hf O Hf O O O Hf O O O O Hf O O O O O Hf O Hf O Hf Hf Hf Hf Hf Hf Hf Hf O O O Hf Hf O O Hf O O O Hf O Hf O O O Pm Lu Pm O O O Lu Lu O O O O O Lu Lu Lu O", "tags": "10111101010011110011001101001001100010001001010101010111000000010100100111211111222121211122212122222212121112221111221211211111212212222222111211111111111111111111", "positions_angstrom": [[1.041, 2.017, 9.685], [8.316, 8.392, 5.364], [2.165, 3.606, 13.838], [10.002, 3.128, 13.686], [10.484, 2.809, 10.611], [0.7, 5.588, 13.551], [6.318, 6.711, 5.185], [0.764, 4.007, 13.165], [1.421, 1.264, 5.439], [5.565, 0.043, 11.998], [6.534, 1.057, 5.864], [5.37, 5.598, 5.877], [4.102, 1.199, 10.034], [4.624, 5.226, 9.48], [5.672, 10.081, 13.551], [6.86, 9.098, 13.974], [9.181, 1.003, 5.505], [1.27, 0.757, 8.736], [9.686, 1.756, 11.507], [4.914, 2.565, 12.091], [0.269, 9.429, 5.64], [5.67, 9.144, 5.672], [6.078, 4.793, 11.769], [2.984, 7.197, 9.164], [2.613, 5.385, 7.48], [6.699, 6.768, 10.321], [7.86, 4.992, 8.041], [8.038, 2.604, 7.222], [5.437, 5.86, 10.754], [3.978, 0.631, 5.64], [2.709, 4.539, 6.096], [9.249, 6.236, 9.946], [3.379, 7.894, 10.609], [3.137, 3.019, 6.393], [5.168, 0.045, 7.937], [8.206, 8.943, 8.264], [2.064, 10.034, 9.468], [0.126, 0.5, 6.023], [1.202, 4.577, 5.504], [2.591, 0.856, 7.809], [7.573, 2.789, 12.702], [9.595, 8.329, 7.686], [6.825, 8.054, 5.946], [4.354, 6.866, 11.437], [2.78, 1.459, 6.308], [0.793, 3.881, 11.527], [8.992, 4.563, 5.702], [8.171, 7.32, 10.627], [10.44, 6.802, 5.711], [2.154, 8.162, 11.64], [10.389, 5.257, 6.184], [4.393, 1.113, 11.615], [3.793, 6.082, 8.321], [3.122, 0.878, 12.596], [9.414, 3.601, 9.709], [8.994, 2.013, 12.982], [3.939, 5.173, 5.208], [8.042, 10.459, 7.699], [7.034, 8.044, 7.575], [0.086, 0.824, 7.635], [4.993, 6.322, 7.278], [9.786, 8.22, 6.07], [7.77, 4.099, 6.692], [8.255, 8.765, 9.847], [9.235, 4.966, 8.911], [3.841, 10.393, 9.105], [6.305, 4.276, 6.033], [5.329, 0.082, 6.314], [6.118, 3.479, 12.711], [7.97, 1.132, 6.587], [10.423, 5.112, 7.819], [4.294, 9.122, 10.03], [4.627, 5.213, 18.04], [10.018, 3.529, 19.885], [5.901, 7.016, 23.531], [9.972, 7.048, 19.887], [4.617, 3.425, 19.911], [7.184, 3.574, 19.589], [5.14, 0.015, 19.845], [2.563, 1.475, 18.281], [8.663, 1.764, 21.769], [1.943, 8.761, 23.158], [4.53, 0.013, 22.058], [3.612, 3.657, 16.061], [9.777, 3.514, 22.058], [6.105, 5.303, 19.447], [5.942, 5.259, 21.575], [5.521, 3.753, 14.171], [2.159, 5.505, 17.491], [7.266, 6.92, 19.646], [8.343, 7.01, 23.584], [3.091, 0.012, 23.582], [3.414, 5.263, 21.77], [1.98, 6.892, 19.617], [0.65, 7.014, 23.53], [2.727, 0.653, 15.487], [5.901, 3.512, 23.533], [0.693, 8.76, 21.573], [3.091, 3.512, 23.586], [1.943, 5.262, 23.158], [8.342, 0.012, 23.582], [7.195, 8.761, 23.159], [5.27, 10.253, 16.791], [1.943, 1.76, 23.158], [4.768, 6.227, 15.367], [0.691, 5.263, 21.572], [10.368, 0.02, 19.827], [0.828, 8.601, 19.487], [4.673, 7.017, 19.978], [3.414, 1.763, 21.769], [8.665, 8.761, 21.769], [8.663, 5.263, 21.768], [8.524, 7.084, 17.981], [5.291, 7.908, 17.802], [2.619, 9.136, 18.74], [10.224, 8.708, 17.772], [8.342, 3.514, 23.585], [5.941, 1.754, 21.576], [3.424, 7.093, 18.174], [0.691, 1.753, 21.574], [3.455, 3.468, 18.097], [7.529, 1.26, 18.347], [7.194, 1.76, 23.16], [6.046, 8.655, 19.478], [3.344, 10.278, 17.177], [0.713, 5.329, 19.307], [0.851, 1.947, 19.415], [6.688, 1.204, 16.308], [4.528, 3.513, 22.062], [5.981, 1.9, 19.472], [3.091, 7.012, 23.583], [5.942, 8.76, 21.575], [9.833, 5.427, 17.847], [9.78, 0.013, 22.056], [7.194, 5.262, 23.16], [3.414, 8.762, 21.768], [0.651, 3.514, 23.528], [4.529, 7.014, 22.059], [5.901, 0.013, 23.531], [0.65, 0.012, 23.53], [10.146, 1.801, 17.852], [9.125, 10.469, 18.017], [7.243, 5.372, 17.652], [9.78, 7.013, 22.056], [1.944, 3.69, 19.404], [8.725, 7.531, 12.107], [7.889, 7.721, 16.177], [2.287, 9.634, 13.856], [5.808, 4.525, 16.176], [2.622, 5.572, 15.255], [7.821, 9.119, 18.731], [3.073, 8.298, 16.374], [7.457, 3.019, 16.186], [8.834, 9.154, 14.599], [5.636, 8.116, 15.694], [0.309, 8.494, 13.914], [8.94, 0.62, 13.709], [5.697, 0.973, 14.454], [5.228, 2.351, 17.591], [4.435, 9.124, 14.003], [8.626, 3.546, 17.987], [0.296, 7.227, 12.31], [3.744, 2.285, 14.354], [8.327, 0.032, 16.195]]}, "notes_on_the_results": {"known_limit": "Where our DFT code holds a lanthanide's 4f shell in the core, it uses pslibrary's PAW files with an added f projector. That projector was set by agreement with VASP, so a repeat in VASP isn't wholly independent. "}, "run_times": ["melt and quench of 2 cells with the learned potential PET-MAD, 64 runs (164 atoms): 2,552 to 5,030 s each on 4 vCPUs (AMD EPYC, Intel Xeon).", "r²SCAN relaxation in our DFT code, 128 runs (164 atoms): 147 to 1,136 s each on 16 vCPUs (AMD EPYC, Intel Xeon).", "HSE06 single point in our DFT code, 4 runs (164 atoms): 464 to 1,301 s each on 16 vCPUs (AMD EPYC, Intel Xeon)."]}